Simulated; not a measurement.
{"formula": "Mn4Pd5In", "space_group": "Pmmm", "property": "altermagnetism and spin splitting", "method": {"name": "r²SCAN", "program": "dft", "known_error": "Its classing of a given order agreed with a second analysis for all 137 antiferromagnets in our tests, so it is as sure as the calculated order and structure."}, "notes": ["The remaining notes are on the crystal's structure and ground state.", "r²SCAN can give a metal moments that are too large, or that the real one lacks, and can choose the wrong order.", "r²SCAN's large moments on Mn made several metals' volumes over 5% too large in our tests."], "values": {"is_altermagnet": false, "largest_spin_moment_within_a_sphere_μB": 4.15}, "structure": {"cell": {"a": 2.904, "b": 3.605, "c": 14.612}, "sites": [["Mn", "2q", 0, 0, 0.0975], ["Mn", "2q", 0, 0, 0.2914], ["Pd", "1f", 0.5, 0.5, 0], ["Pd", "2t", 0.5, 0.5, 0.1943], ["Pd", "2t", 0.5, 0.5, 0.3899], ["In", "1c", 0, 0, 0.5]], "relaxed_in": "r²SCAN", "starting_structure": "a calculated one from the Alexandria database"}, "ground_state": {"method": "r²SCAN", "program": "dft", "energy_above_hull_meV_per_atom": 16, "magnetic_order": "antiferromagnetic"}, "notes_on_the_results": {"notes": ["In the calculated order, spins are opposed in all of the Mn1–Mn2 pairs at 2.83 Å and in all of the Mn1–Mn1 pairs at 2.85 Å. An element's sites are numbered as they come in the structure. The real crystal's pattern can be another.", "It isn't an altermagnet, since a translation takes one spin's atoms to the other's, which makes the two spins' bands the same at every k-point. None of the orders that were searched is one.", "The remaining notes are on the crystal's structure and ground state.", "The crystal's relaxation began in space group P4/mmm with 10 atoms in the primitive cell, and didn't keep that symmetry."]}}